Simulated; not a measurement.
{"series": "A radical breaks one of a surface atom's bonds (the surface: Si(100)-(2×1), with one Cl on each dimer atom; the site: 1; the bond: to *Si (a back bond); the atom's end groups: Cl₃; the atom's bonds to the solid: 1; the atom that the radical attacks: the reacting one; the earlier steps: 2 × Cl₂)", "what_changes": "the etchant", "about": "These values are gathered from the members' own records, and the series may have further members that aren't given here. A pair of members is compared in the methods that have both. The methods disagree on it if two put it in opposite orders, each by more than any stated margin, and it's otherwise too close to tell if one is within that margin. Signs are counted likewise. A percentage is null where the mean size is within the margin. Agreement between methods doesn't show that they're right.", "quantities": [{"quantity": "the barrier from the lowest earlier minimum on the surface to the saddle, in eV", "methods_and_checks": [{"for": ["Br", "Cl", "H"], "about": "Plane-wave PAW DFT on slabs in the DFT code, with no zero-point terms. A learned potential proposed the structures, r²SCAN+rVV10 converged them, and any other method is a single point on those. For five abstractions of H from silanes and germane by H or Br atoms in the gas, whose measured activation energies are 0.03 to 0.22 eV, r²SCAN+rVV10 and HSE06-D3(BJ) gave no barrier, and CCSD(T) on r²SCAN+rVV10's paths was 67% too low, so all missed our mark. The highest step of one atom's removal didn't predict the measured activation energies of eight whole etches of Si and SiO₂, and missed our mark. Three of those, all by halogens or their atoms, had a stage for which no path to a stable product was found, and the other five were off by 0.8 eV on average (about 80%). RPBE has no dispersion term, so can put a state that dispersion binds, as it does a large adsorbed molecule, far too high. The methods' agreement is therefore also counted without it. A value “on a cluster” is a hybrid's on the slab, corrected to the named method on a cluster that is cut from it, and so isn't independent of that hybrid's."}, {"for": ["F"], "about": "Plane-wave PAW DFT on slabs in the DFT code, with no zero-point terms. A learned potential proposed the structures, r²SCAN+rVV10 converged them, and any other method is a single point on those. For five abstractions of H from silanes and germane by H or Br atoms in the gas, whose measured activation energies are 0.03 to 0.22 eV, r²SCAN+rVV10 and HSE06-D3(BJ) gave no barrier, and CCSD(T) on r²SCAN+rVV10's paths was 67% too low, so all missed our mark. The highest step of one atom's removal didn't predict the measured activation energies of eight whole etches of Si and SiO₂, and missed our mark. Three of those, all by halogens or their atoms, had a stage for which no path to a stable product was found, and the other five were off by 0.8 eV on average (about 80%). RPBE has no dispersion term, so can put a state that dispersion binds, as it does a large adsorbed molecule, far too high. The methods' agreement is therefore also counted without it."}]}, {"quantity": "the largest rise on the whole way from the reactants to the products, any desorption included, in eV", "methods_and_checks": [{"for": ["Br", "Cl", "H"], "about": "Plane-wave PAW DFT on slabs in the DFT code, with no zero-point terms. A learned potential proposed the structures, r²SCAN+rVV10 converged them, and any other method is a single point on those. For five abstractions of H from silanes and germane by H or Br atoms in the gas, whose measured activation energies are 0.03 to 0.22 eV, r²SCAN+rVV10 and HSE06-D3(BJ) gave no barrier, and CCSD(T) on r²SCAN+rVV10's paths was 67% too low, so all missed our mark. The highest step of one atom's removal didn't predict the measured activation energies of eight whole etches of Si and SiO₂, and missed our mark. Three of those, all by halogens or their atoms, had a stage for which no path to a stable product was found, and the other five were off by 0.8 eV on average (about 80%). RPBE has no dispersion term, so can put a state that dispersion binds, as it does a large adsorbed molecule, far too high. The methods' agreement is therefore also counted without it. A value “on a cluster” is a hybrid's on the slab, corrected to the named method on a cluster that is cut from it, and so isn't independent of that hybrid's."}, {"for": ["F"], "about": "Plane-wave PAW DFT on slabs in the DFT code, with no zero-point terms. A learned potential proposed the structures, r²SCAN+rVV10 converged them, and any other method is a single point on those. For five abstractions of H from silanes and germane by H or Br atoms in the gas, whose measured activation energies are 0.03 to 0.22 eV, r²SCAN+rVV10 and HSE06-D3(BJ) gave no barrier, and CCSD(T) on r²SCAN+rVV10's paths was 67% too low, so all missed our mark. The highest step of one atom's removal didn't predict the measured activation energies of eight whole etches of Si and SiO₂, and missed our mark. Three of those, all by halogens or their atoms, had a stage for which no path to a stable product was found, and the other five were off by 0.8 eV on average (about 80%). RPBE has no dispersion term, so can put a state that dispersion binds, as it does a large adsorbed molecule, far too high. The methods' agreement is therefore also counted without it."}]}, {"quantity": "the saddle's energy from the gas, in eV", "methods_and_checks": [{"for": ["Br", "Cl", "H"], "about": "Plane-wave PAW DFT on slabs in the DFT code, with no zero-point terms. A learned potential proposed the structures, r²SCAN+rVV10 converged them, and any other method is a single point on those. For five abstractions of H from silanes and germane by H or Br atoms in the gas, whose measured activation energies are 0.03 to 0.22 eV, r²SCAN+rVV10 and HSE06-D3(BJ) gave no barrier, and CCSD(T) on r²SCAN+rVV10's paths was 67% too low, so all missed our mark. The highest step of one atom's removal didn't predict the measured activation energies of eight whole etches of Si and SiO₂, and missed our mark. Three of those, all by halogens or their atoms, had a stage for which no path to a stable product was found, and the other five were off by 0.8 eV on average (about 80%). RPBE has no dispersion term, so can put a state that dispersion binds, as it does a large adsorbed molecule, far too high. The methods' agreement is therefore also counted without it. A value “on a cluster” is a hybrid's on the slab, corrected to the named method on a cluster that is cut from it, and so isn't independent of that hybrid's."}, {"for": ["F"], "about": "Plane-wave PAW DFT on slabs in the DFT code, with no zero-point terms. A learned potential proposed the structures, r²SCAN+rVV10 converged them, and any other method is a single point on those. For five abstractions of H from silanes and germane by H or Br atoms in the gas, whose measured activation energies are 0.03 to 0.22 eV, r²SCAN+rVV10 and HSE06-D3(BJ) gave no barrier, and CCSD(T) on r²SCAN+rVV10's paths was 67% too low, so all missed our mark. The highest step of one atom's removal didn't predict the measured activation energies of eight whole etches of Si and SiO₂, and missed our mark. Three of those, all by halogens or their atoms, had a stage for which no path to a stable product was found, and the other five were off by 0.8 eV on average (about 80%). RPBE has no dispersion term, so can put a state that dispersion binds, as it does a large adsorbed molecule, far too high. The methods' agreement is therefore also counted without it."}]}, {"quantity": "the adsorption energy, in eV", "methods_and_checks": ["Plane-wave PAW DFT on slabs in the DFT code, with no zero-point terms. A learned potential proposed the structures, r²SCAN+rVV10 converged them, and any other method is a single point on those. For five abstractions of H from silanes and germane by H or Br atoms in the gas, whose measured activation energies are 0.03 to 0.22 eV, r²SCAN+rVV10 and HSE06-D3(BJ) gave no barrier, and CCSD(T) on r²SCAN+rVV10's paths was 67% too low, so all missed our mark. The highest step of one atom's removal didn't predict the measured activation energies of eight whole etches of Si and SiO₂, and missed our mark. Three of those, all by halogens or their atoms, had a stage for which no path to a stable product was found, and the other five were off by 0.8 eV on average (about 80%). RPBE has no dispersion term, so can put a state that dispersion binds, as it does a large adsorbed molecule, far too high. The methods' agreement is therefore also counted without it. A value “on a cluster” is a hybrid's on the slab, corrected to the named method on a cluster that is cut from it, and so isn't independent of that hybrid's."], "members": [{"member": "Br", "note": "Its own record lists a doubt. Earlier steps left its group in a pit, and the value includes the relief of any strain there. Its layer is crowded, and the value includes that strain or its relief.", "r²SCAN+rVV10": -0.33, "CCSD(T) on a cluster": -0.18, "HSE06-D3(BJ)": -0.29, "rev-vdW-DF2": -0.38, "RPBE": -0.03, "ωB97M-V on a cluster": -0.22}, {"member": "Cl", "note": "Its own record lists a doubt. Earlier steps left its group in a pit, and the value includes the relief of any strain there. Its layer is crowded, and the value includes that strain or its relief.", "r²SCAN+rVV10": -0.38, "CCSD(T) on a cluster": -0.14, "HSE06-D3(BJ)": -0.3, "rev-vdW-DF2": -0.48, "RPBE": -0.14, "ωB97M-V on a cluster": -0.22}, {"member": "H", "note": "Its own record lists a doubt. Earlier steps left its group in a pit, and the value includes the relief of any strain there. Its layer is crowded, and the value includes that strain or its relief.", "r²SCAN+rVV10": -0.05, "CCSD(T) on a cluster": -0.01, "HSE06-D3(BJ)": -0.02, "rev-vdW-DF2": -0.05, "RPBE": 0.05, "ωB97M-V on a cluster": 0.03}], "agreement": {"margin": 0.03, "all methods but CCSD(T) on a cluster and RPBE and ωB97M-V on a cluster": {"on_each_member's_sign": {"agree": 2, "disagree": 0, "too_close_to_tell": 1}, "on_each_pair's_order": {"agree": 2, "disagree": 0, "too_close_to_tell": 1}}, "all methods": {"on_each_member's_sign": {"agree": 1, "disagree": 1, "too_close_to_tell": 1}, "on_each_pair's_order": {"agree": 2, "disagree": 1}}, "HSE06-D3(BJ) against r²SCAN+rVV10": {"on_each_member's_sign": {"agree": 2, "disagree": 0, "too_close_to_tell": 1}, "on_each_pair's_order": {"agree": 2, "disagree": 0, "too_close_to_tell": 1}, "mean_difference": 0.05, "mean_absolute_difference_as_percent_of_the_mean_size": 19.7, "mean_absolute_difference_in_changes_between_members_as_percent_of_their_mean_size": 15.2}, "rev-vdW-DF2 against r²SCAN+rVV10": {"on_each_member's_sign": {"agree": 3, "disagree": 0}, "on_each_pair's_order": {"agree": 3, "disagree": 0}, "mean_difference": -0.05, "mean_absolute_difference_as_percent_of_the_mean_size": 19.7, "mean_absolute_difference_in_changes_between_members_as_percent_of_their_mean_size": 30.3}, "CCSD(T) on a cluster against r²SCAN+rVV10": {"on_each_member's_sign": {"agree": 2, "disagree": 0, "too_close_to_tell": 1}, "on_each_pair's_order": {"agree": 2, "disagree": 1}, "mean_difference": 0.143, "mean_absolute_difference_as_percent_of_the_mean_size": 56.6, "mean_absolute_difference_in_changes_between_members_as_percent_of_their_mean_size": 60.6}, "RPBE against r²SCAN+rVV10": {"on_each_member's_sign": {"agree": 1, "disagree": 1, "too_close_to_tell": 1}, "on_each_pair's_order": {"agree": 3, "disagree": 0}, "mean_difference": 0.213, "mean_absolute_difference_as_percent_of_the_mean_size": 84.2, "mean_absolute_difference_in_changes_between_members_as_percent_of_their_mean_size": 60.6}, "ωB97M-V on a cluster against r²SCAN+rVV10": {"on_each_member's_sign": {"agree": 2, "disagree": 0, "too_close_to_tell": 1}, "on_each_pair's_order": {"agree": 2, "disagree": 0, "too_close_to_tell": 1}, "mean_difference": 0.117, "mean_absolute_difference_as_percent_of_the_mean_size": 46.1, "mean_absolute_difference_in_changes_between_members_as_percent_of_their_mean_size": 24.2}}}, {"quantity": "the reaction energy, in eV", "methods_and_checks": [{"for": ["Br", "Cl", "H"], "about": "Plane-wave PAW DFT on slabs in the DFT code, with no zero-point terms. A learned potential proposed the structures, r²SCAN+rVV10 converged them, and any other method is a single point on those. For five abstractions of H from silanes and germane by H or Br atoms in the gas, whose measured activation energies are 0.03 to 0.22 eV, r²SCAN+rVV10 and HSE06-D3(BJ) gave no barrier, and CCSD(T) on r²SCAN+rVV10's paths was 67% too low, so all missed our mark. The highest step of one atom's removal didn't predict the measured activation energies of eight whole etches of Si and SiO₂, and missed our mark. Three of those, all by halogens or their atoms, had a stage for which no path to a stable product was found, and the other five were off by 0.8 eV on average (about 80%). RPBE has no dispersion term, so can put a state that dispersion binds, as it does a large adsorbed molecule, far too high. The methods' agreement is therefore also counted without it. A value “on a cluster” is a hybrid's on the slab, corrected to the named method on a cluster that is cut from it, and so isn't independent of that hybrid's."}, {"for": ["F"], "about": "Plane-wave PAW DFT on slabs in the DFT code, with no zero-point terms. A learned potential proposed the structures, r²SCAN+rVV10 converged them, and any other method is a single point on those. For five abstractions of H from silanes and germane by H or Br atoms in the gas, whose measured activation energies are 0.03 to 0.22 eV, r²SCAN+rVV10 and HSE06-D3(BJ) gave no barrier, and CCSD(T) on r²SCAN+rVV10's paths was 67% too low, so all missed our mark. The highest step of one atom's removal didn't predict the measured activation energies of eight whole etches of Si and SiO₂, and missed our mark. Three of those, all by halogens or their atoms, had a stage for which no path to a stable product was found, and the other five were off by 0.8 eV on average (about 80%). RPBE has no dispersion term, so can put a state that dispersion binds, as it does a large adsorbed molecule, far too high. The methods' agreement is therefore also counted without it."}], "members": [{"member": "Br", "note": "Its own record lists a doubt. Earlier steps left its group in a pit, and the value includes the relief of any strain there. Its layer is crowded, and the value includes that strain or its relief.", "r²SCAN+rVV10": -3.85, "HSE06-D3(BJ)": -3.57, "rev-vdW-DF2": -3.64, "RPBE": -5.3}, {"member": "Cl", "note": "Its own record lists a doubt. Earlier steps left its group in a pit, and the value includes the relief of any strain there. Its layer is crowded, and the value includes that strain or its relief.", "r²SCAN+rVV10": -4.49, "HSE06-D3(BJ)": -4.2, "rev-vdW-DF2": -4.28, "RPBE": -5.95}, {"member": "F", "note": "Its own record lists a doubt. Earlier steps left its group in a pit, and the value includes the relief of any strain there. Its layer is crowded, and the value includes that strain or its relief.", "r²SCAN+rVV10": -6.43, "HSE06-D3(BJ)": -6.03, "rev-vdW-DF2": -6.37, "RPBE": -7.89}, {"member": "H", "note": "Its own record lists a doubt. Earlier steps left its group in a pit, and the value includes the relief of any strain there. Its layer is crowded, and the value includes that strain or its relief.", "r²SCAN+rVV10": -3.76, "HSE06-D3(BJ)": -3.49, "rev-vdW-DF2": -3.69, "RPBE": -5.43}], "agreement": {"margin": 0.03, "all methods but RPBE": {"on_each_member's_sign": {"agree": 4, "disagree": 0}, "on_each_pair's_order": {"agree": 5, "disagree": 1}}, "all methods": {"on_each_member's_sign": {"agree": 4, "disagree": 0}, "on_each_pair's_order": {"agree": 5, "disagree": 1}}, "HSE06-D3(BJ) against r²SCAN+rVV10": {"on_each_member's_sign": {"agree": 4, "disagree": 0}, "on_each_pair's_order": {"agree": 6, "disagree": 0}, "mean_difference": 0.31, "mean_absolute_difference_as_percent_of_the_mean_size": 6.7, "mean_absolute_difference_in_changes_between_members_as_percent_of_their_mean_size": 4.6}, "rev-vdW-DF2 against r²SCAN+rVV10": {"on_each_member's_sign": {"agree": 4, "disagree": 0}, "on_each_pair's_order": {"agree": 5, "disagree": 1}, "mean_difference": 0.137, "mean_absolute_difference_as_percent_of_the_mean_size": 3.0, "mean_absolute_difference_in_changes_between_members_as_percent_of_their_mean_size": 6.8}, "RPBE against r²SCAN+rVV10": {"on_each_member's_sign": {"agree": 4, "disagree": 0}, "on_each_pair's_order": {"agree": 5, "disagree": 1}, "mean_difference": -1.51, "mean_absolute_difference_as_percent_of_the_mean_size": 32.6, "mean_absolute_difference_in_changes_between_members_as_percent_of_their_mean_size": 7.6}}}]}